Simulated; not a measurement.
{"formula": "Ag3PS4", "space_group": "Pmn2_1", "property": "point defect", "of": {"defect": "N on S's site", "site": ["S", "2a", 0, 0.0776, 0.6022]}, "method": {"name": "r²SCAN supercell at one k-point, searched from several starting structures in PBEsol, corrected for its size, and set against HSE06's band edges", "program": "VASP 6.6.1, with our DFT code for the band edges and the permittivity, and pydefect 0.10.1 for the correction", "known_error": "Twenty-four acceptors' levels were 0.26 eV from measured ones on average, and mostly too deep; formation energies were 0.5 eV off for Schottky and Frenkel pairs, nearly all in halides, and a like calculation of neutral oxygen vacancies was 0.8 eV off."}, "notes": ["N₂ is taken as no richer than at 1000 K and 1 bar, and all else is at 0 K.", "The remaining notes are on the crystal's structure and ground state.", "r²SCAN puts Cu's and Ag's filled d levels too high, so such a compound's gap is typically 0.6 to 1.1 eV too narrow, and can close."], "caution": "Some of these results are doubtful; see the notes after them.", "values": {"host_band_gap_eV": 2.24, "stable_charges": [1, 0, -1], "transition_levels": [{"charges": "+1/0", "above_valence_band_eV": 0.04, "below_conduction_band_eV": 2.2}, {"charges": "0/-1", "above_valence_band_eV": 0.04, "below_conduction_band_eV": 2.2, "kind": "probably a shallow acceptor"}], "formation_energy_with_fermi_level_at_valence_band_top_eV": {"+2": 3.55, "+1": 2.92, "0": 2.96, "-1": 3.0}, "formation_energy_with_fermi_level_in_mid_gap_eV": 1.88, "growth_for_these_energies": {"favours_the_defect": "most", "chemical_potentials_from_elements_at_0_K_eV": {"N": -1.03, "S": -0.51}, "in_equilibrium_with": ["elemental Ag", "N₂ gas at 1000 K and 1 bar", "solid Ag₃P₁₁ from the Materials Project"]}, "unpaired_electrons": {"+1": 0, "0": 1, "-1": 0}}, "structure": {"cell": {"a": 7.64, "b": 6.902, "c": 6.518}, "sites": [["Ag", "2a", 0, 0.1469, 0], ["Ag", "4b", 0.2245, 0.3006, 0.4476], ["P", "2a", 0, 0.806, 0.4711], ["S", "2a", 0, 0.0776, 0.6022], ["S", "2a", 0, 0.8084, 0.157], ["S", "4b", 0.2202, 0.6577, 0.5694]], "relaxed_in": "r²SCAN", "starting_structure": "a measured one from the Crystallography Open Database"}, "ground_state": {"method": "r²SCAN", "program": "our DFT code", "energy_above_hull_meV_per_atom": 0, "magnetic_order": "none"}, "notes_on_the_results": {"notes": ["Charges from +3 to −1 were calculated, in a supercell of 48 atoms whose images lie 9.5 Å apart. There, at one mean-value k-point, away from Γ, VASP relaxed 14 defect structures with PBEsol, and then, with r²SCAN, the best at each charge that the defect held. A relaxation stops, often at its first step in the second functional, once it is predicted to gain under 4 meV more in the first or 8 meV in the second, and that gain is counted. One that runs out of steps may have up to 50 meV left. The size correction (after Kumagai and Oba) uses a static permittivity of 8.8 to 9.7 by axis. Of three sites it is on the one that is lowest at a charge of −1, by 0.01 and 0.14 eV in PBEsol. Its other charges were started only there, and on another site its levels may differ.", "Aligned by the mean electrostatic potential, HSE06's valence-band top lies 0.50 eV below r²SCAN's, and its conduction-band bottom 0.23 eV above r²SCAN's, whose gap is 1.51 eV with the supercell's settings. Unless it is said below, a deep level stays put while those edges move, so its depth changes by that edge's shift.", "At a charge of 0 the hole has a wide orbital made of the band's own states, so that hole's energy is counted from the valence-band top, and moves with it from r²SCAN to HSE06.", "At a charge of −1, it has 1 P at 1.57 Å and 3 Ag at 2.25 Å, where S had 1 P at 2.06 Å and 3 Ag at 2.52 to 2.64 Å, and lies 0.3 Å off the site, and one Ag atom has moved 0.8 Å towards the defect's site. At a charge of 0, with one unpaired electron and 40% of the atoms' spin on one N and two Ag, it has 1 P at 1.59 Å and 3 Ag at 2.21 to 2.31 Å, where S had 1 P at 2.06 Å and 3 Ag at 2.52 to 2.64 Å, and lies 0.3 Å off the site. At a charge of +1, it has 1 P at 1.64 Å, 1 S at 1.87 Å and 2 Ag at 2.24 to 2.40 Å, where S had 1 P at 2.06 Å and 3 Ag at 2.52 to 2.64 Å, and lies 0.7 Å off the site, and one S atom has moved 0.9 Å towards the defect's site.", "These further numbers aren't settled. At a charge of 0 the search for a trapped hole found one that is bound by 0.41 eV, but only 20% of it lies on its leading atom. The distortion that traps the hole costs 0.25 eV, so that its light would peak at 1.59 eV.", "The level (0/−1) is probably shallow, since nearly all of its depth is the correction for the cell's size. At a charge of +2, where it isn't stable, the last carriers may be the band's own, which only so small a cell holds near the defect. The level (+1/0) lies so near the valence-band top that the charge +1 may not be stable. The charge 0 is stable by only 0.01 eV, which is within this method's error, so it may not be stable at all. Only the nearest neighbours are listed, so longer bonds may be left out."]}, "run_times": {"this_property": ["Our DFT code, r²SCAN single point (16 atoms, 36 k-points): 15 s on 4 vCPUs (AMD EPYC).", "Our DFT code, HSE06 single point (16 atoms, 36 k-points): 75 s on 16 vCPUs (AMD EPYC).", "Our DFT code, r²SCAN single point with band energies (16 atoms, 54 k-points, bands at 4 k-points): 18 s on 4 vCPUs (AMD EPYC).", "Our DFT code, r²SCAN DFPT Γ-point phonons, permittivity and Born charges with their ground state (16 atoms, 48 k-points, further k-points of its own for the field's response): 1.9 min on 16 vCPUs (AMD EPYC).", "pydefect, finite-size charge corrections, 19 runs: 2 to 3 s each on 4 vCPUs (Intel Xeon), summing to 41 s.", "Its runs, timed or not, include those on the perfect crystal, and any on an element, but not those behind its hull of competing phases."]}}